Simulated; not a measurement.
{"formula": "Ag5Zn3", "space_group": "P4/mmm", "property": "Bader charges", "method": {"name": "r²SCAN, with Bader's analysis of the density", "program": "our DFT code", "known_error": "In our tests on over 100 crystals, our DFT code's and VASP's mean charges of an element differed by 0.01 e in the median, and by about 0.3 e at most, in perchlorates, where our DFT code's match a calculation with all the electrons."}, "notes": ["Sites are numbered by element in the order of the structure's list, and are given only where an element's atoms differ by 0.05 e or more.", "A Bader charge is not an oxidation state: in a salt it's usually smaller, and in an alloy it also counts how the atoms share the space.", "Our own script averages the atoms' charges, and gives any maximum of the density on a bond between two like atoms of a non-metal or metalloid to those atoms.", "Electrons between the atoms, as in an electride, count as an atom's unless the density has a maximum there."], "structure": {"cell": {"a": 2.961, "c": 14.579}, "sites": [["Ag", "1a", 0, 0, 0], ["Ag", "2g", 0, 0, 0.2412], ["Ag", "2h", 0.5, 0.5, 0.3801], ["Zn", "1b", 0, 0, 0.5], ["Zn", "2h", 0.5, 0.5, 0.1217]], "relaxed_in": "r²SCAN", "starting_structure": "a calculated one from the Alexandria database"}, "values": {"mean_charges_e": {"Ag": -0.17, "Zn": 0.29}, "charges_of_unlike_sites_e": {"Ag1": -0.28, "Ag2": -0.15, "Ag3": -0.15}, "mean_basin_volumes_Å3": {"Ag": 17.6, "Zn": 13.3}}, "ground_state": {"method": "r²SCAN", "program": "our DFT code", "energy_above_hull_meV_per_atom": 14, "magnetic_order": "none"}, "run_times": {"this_property": ["Our DFT code, r²SCAN single point with Bader charges (8 atoms, 676 k-points): 33 s on 4 vCPUs (Intel Xeon)."]}}